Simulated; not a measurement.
{"formula": "HfNb3Ru4", "space_group": "Pmmm", "property": "electric field gradients and quadrupole couplings", "method": {"name": "r²SCAN", "program": "dft", "known_error": "In our tests on 74 crystals, none a known magnet or with a U, 83 quadrupole couplings lay typically 10% from the measured ones, but small ones can be far off, and in four salts with nearly degenerate d orbitals Fe's Mössbauer splittings were mostly 1.6 to 3 times too large."}, "notes": ["The gradients are for atoms at rest. Vzz is the tensor's principal value of largest size. A coupling is the size of eQVzz/h, for the isotope's tabulated quadrupole moment Q (Stone, IAEA, INDC(NDS)-0833, 2021). A site's number counts its element's sites in the structure's order.", "Spin–orbit coupling is left out, which can move the gradients at and beside Hf. In our tests it moved some heavy elements' by next to nothing, and Bi's in Bi₂Se₃ by over half.", "The gradients are those of the magnetic state, whose order, uneven filling of the orbitals or slight distortion can give a site a gradient or an asymmetry that the structure's symmetry forbids. Where it makes a site's atoms differ, the largest is given. An NQR line leaves out the hyperfine field of that order, which would split it.", "The remaining notes are on the crystal's structure and ground state.", "The magnetic orders were compared without spin–orbit coupling, which is strong on Ru, and can change which is lowest.", "r²SCAN can give a metal moments that are too large, or that the real one lacks, and can choose the wrong order."], "caution": "Some of these results are doubtful; see the notes after them.", "values": {"sites": {"Hf": {"Vzz_1e21_V_per_m2": 1.17, "asymmetry": 0.21, "isotope": "177Hf", "quadrupole_coupling_size_MHz": 95.0, "highest_NQR_line_MHz": 20.3}, "Nb1": {"Vzz_1e21_V_per_m2": 0.92, "asymmetry": 0.51, "Vzz_axis": "along a", "isotope": "93Nb", "quadrupole_coupling_size_MHz": 7.11, "highest_NQR_line_MHz": 1.16}, "Nb2": {"Vzz_1e21_V_per_m2": -0.21, "asymmetry": 0.04, "Vzz_axis": "along a", "isotope": "93Nb", "quadrupole_coupling_size_MHz": 1.6, "highest_NQR_line_MHz": 0.267}, "Ru1": {"Vzz_1e21_V_per_m2": 2.34, "asymmetry": 0.11, "isotope": "101Ru", "quadrupole_coupling_size_MHz": 26.0, "highest_NQR_line_MHz": 7.78}, "Ru2": {"Vzz_1e21_V_per_m2": 1.05, "asymmetry": 0.79, "isotope": "101Ru", "quadrupole_coupling_size_MHz": 11.7, "highest_NQR_line_MHz": 3.19}, "Ru3": {"Vzz_1e21_V_per_m2": -0.83, "asymmetry": 0.44, "isotope": "101Ru", "quadrupole_coupling_size_MHz": 9.26, "highest_NQR_line_MHz": 2.68}}}, "structure": {"cell": {"a": 3.158, "b": 4.505, "c": 9.032}, "sites": [["Hf", "1a", 0, 0, 0], ["Nb", "1c", 0, 0, 0.5], ["Nb", "2r", 0, 0.5, 0.2572], ["Ru", "1f", 0.5, 0.5, 0], ["Ru", "1h", 0.5, 0.5, 0.5], ["Ru", "2s", 0.5, 0, 0.2479]], "relaxed_in": "r²SCAN", "starting_structure": "a calculated one from the Alexandria database"}, "ground_state": {"method": "r²SCAN", "program": "dft", "energy_above_hull_meV_per_atom": 80, "magnetic_order": "ferromagnetic"}, "notes_on_the_results": {"notes": ["At Nb2, a coarser mesh of k-points changes the gradient by 15%.", "By Löwdin's projections, Nb1's d orbitals hold 4.15 electrons, and dxy + dx²−y² − (dxz + dyz)/2 − dz² is +0.03, with z along the axis of Vzz; Nb2's d orbitals hold 4.11 electrons, and dxy + dx²−y² − (dxz + dyz)/2 − dz² is −0.01, with z along the axis of Vzz. These counts move charge from anions to cations, so they compare only between sites with like neighbours, and to about 0.03 electron. A positive imbalance makes Vzz more positive, but uneven p orbitals, which aren't counted, often outweigh it.", "At Hf, Ru1, Ru2 and Ru3, a coarser mesh of k-points may change the gradient by up to a quarter, or by 0.04 × 10²¹ V/m² where it is small."]}, "run_times": {"this_property": ["r²SCAN single point with electric field gradients, 2 runs (8 atoms, spin-polarised): 71 s (1,400 k-points) and 2.1 min (3,080 k-points) on 16 vCPUs (AMD EPYC).", "r²SCAN single point (8 atoms, 704 k-points, spin-polarised): 71 s on 16 vCPUs (Intel Xeon).", "Together these used 72 vCPU-minutes."]}}